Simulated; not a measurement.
{"formula": "Na2CeAg2S4", "space_group": "C2/m", "property": "Bader charges", "method": {"name": "r²SCAN, with Bader's analysis of the density", "program": "our DFT code", "known_error": "In our tests on over 100 crystals, our DFT code's and VASP's mean charges of an element differed by 0.01 e in the median, and by about 0.3 e at most, in perchlorates, where our DFT code's match a calculation with all the electrons."}, "notes": ["A Bader charge is not an oxidation state: in a salt it's usually smaller, and in an alloy it also counts how the atoms share the space.", "Our own script averages the atoms' charges, and gives any maximum of the density on a bond between two like atoms of a non-metal or metalloid to those atoms.", "The remaining notes are on the crystal's structure and ground state.", "r²SCAN leaves the 4f electron of trivalent Ce at the Fermi level, which can make an insulator a metal. A partly filled 4f shell has several states in r²SCAN, and a calculation can end in one that is up to 0.1 eV per atom above the lowest.", "r²SCAN puts Cu's and Ag's filled d levels too high, so such a compound's gap is typically 0.6 to 1.1 eV too narrow, and can close."], "caution": "The crystal's structure or ground state is in some doubt; see the notes after the results.", "structure": {"cell": {"a": 14.973, "b": 4.053, "c": 7.541, "beta": 118.14}, "sites": [["Na", "4i", 0.1514, 0, 0.5466], ["Ag", "4i", 0.3253, 0, 0.0398], ["Ce", "2a", 0, 0, 0], ["S", "4i", 0.2088, 0, 0.2112], ["S", "4i", 0.4879, 0, 0.7404]], "relaxed_in": "r²SCAN", "starting_structure": "a calculated one from the Alexandria database"}, "values": {"mean_charges_e": {"Na": 0.87, "Ag": 0.31, "Ce": 1.92, "S": -1.07}, "mean_basin_volumes_Å3": {"Na": 10.3, "Ag": 20.3, "Ce": 18.2, "S": 30.6}}, "ground_state": {"method": "r²SCAN", "program": "our DFT code", "energy_above_hull_meV_per_atom": 31, "magnetic_order": "none"}, "notes_on_the_results": {"notes": ["The remaining notes are on the crystal's structure and ground state.", "Its Ce comes out tetravalent, with no moment, which is doubtful in a compound without N, O, F or Cl: in our tests Ce was trivalent in all 30 such compounds that had a gap and a measured structure, though most of their formulas ask for that. So the real crystal, if it exists, may have moments on Ce, and then a narrower gap or none, whatever the method's usual error."]}, "run_times": {"this_property": ["Our DFT code, r²SCAN single point with Bader charges (9 atoms, 200 k-points): 48 s on 4 vCPUs (Intel Xeon)."]}}